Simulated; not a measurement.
{"molecule": "RhMe(CO)2", "what": "The cross section and rate for the ionisation of dicarbonyl(methyl)rhodium by electrons, with its polarisability, in the gas", "formula": "C3H3O2Rh", "ligands": {"Me": "methyl", "CO": "carbonyl"}, "about": "Each species is calculated as one molecule in vacuum, in its lowest form found. Molecules are chosen to fill series, and some have never been made.", "series": ["The ions of MMe(CO)2, in the gas", "The ions of Rh(CO)2X, in the gas", "The ions of RhMe(CO)ₙ, in the gas"], "method": {"structure": "The lowest form found of the neutral, a singlet, from starts that the learned potential OrbMol-v2 proposed. It was relaxed in ωB97X-D3(BJ), in PySCF.", "cross_section": "The binary-encounter-Bethe (BEB) model of Kim and Rudd (Phys. Rev. A 50, 3954), a formula with no fitted constant, on the binding and kinetic energies of Hartree–Fock orbitals from PySCF 2.15.1. Those are in def2-TZVP. The level with the largest share (81%) of the orbital that ωB97X-D3(BJ)'s ion lacks is moved to ωB97M-V's vertical ionisation energy, as is any that lies above that, and the others keep Hartree–Fock's energies, which are often too deep. The rates depend strongly on those levels, so they're rougher than the peak. It's the total over all the ions that a collision gives, but leaves out excitation followed by autoionisation. Orbitals of like energies are listed together. Atoms beyond Ne have that basis uncontracted, and SBKJC core potentials, after Huo and Kim (Chem. Phys. Lett. 319, 576). Ionisation from those cores is left out.", "on_G₀W₀'s_levels": "The same sum, on ωB97X-D3(BJ)'s orbitals in that basis, with their binding energies from PySCF's G₀W₀ (density-fitted, by analytic continuation), and with no level moved. Each estimates a band of the photoelectron spectrum, without spin–orbit coupling, though beyond about 20 eV a real band often breaks up into satellites. Levels that DFT puts deeper than 40 eV only keep DFT's energies, and are marked so. A level's make-up is Löwdin's, in the free atoms' orbitals.", "dipole_and_polarisability": "ωB97M-V without its VV10 term, in PySCF, with all electrons in x2c-TZVPPall and diffuse functions. The polarisability is the electronic part alone, from the dipole in small static fields."}, "checks_against_measurements": ["On 1 measured peak cross section of a transition metal's compound, BEB on Hartree–Fock's levels is off by 0.30 Å² (2.0%), but that is too few to judge. BEB on G₀W₀'s levels is off by 9.7%.", "The rates, and the cross sections away from the peak, aren't checked.", "On 23 measured first photoelectron bands of transition metals' compounds (mostly closed shells), G₀W₀ is off by a mean of 0.25 eV (2.6%) and at most 0.7 eV, which passes the limit of 5% that was set beforehand. Their deeper levels aren't checked.", "On 16 measured polarisabilities (of hydrides, halides, three metallocenes and OsO4), ωB97M-V is off by a mean of 0.31 Å³ (3.6%), which passes the limit of 6% that was set beforehand, as do its trends. It had no case like this one, so this counts as unchecked."], "vertical_ionisation_energy_eV": {"ωB97M-V": 8.35, "PBE0-D3(BJ)": 8.4, "r²SCAN-D4": 8.48, "B2GP-PLYP-D3(BJ)": 8.64, "CCSD(T)": 8.51}, "Hartree–Fock_orbitals_[binding_eV,kinetic_eV,electrons]": [[9.6, 52.8, 2, "moved to the ionisation energy"], [10.6, 50.8, 2], [10.8, 68.1, 2], [11.2, 70.1, 2], [11.7, 64.3, 2], [14.4, 28.3, 2], [14.6, 31.8, 2], [17.4, 53.0, 4], [18.0, 52.8, 6], [18.5, 50.3, 2], [21.9, 69.0, 2], [22.4, 68.5, 2], [24.4, 33.5, 2], [41.3, 77.8, 4], [64.3, 64.6, 6], [101.7, 43.1, 2], [308.1, 436.1, 6], [562.3, 794.4, 4]], "BEB_cross_section_Å²": {"10 eV": 0.241, "12 eV": 0.789, "15 eV": 2.03, "20 eV": 4.45, "30 eV": 8.63, "50 eV": 12.4, "70 eV": 13.5, "100 eV": 13.6, "200 eV": 11.4, "500 eV": 7.0, "1000 eV": 4.32}, "its_peak": {"eV": 86, "Å²": 13.7}, "BEB_rate_coefficient_for_Maxwellian_electrons_m³_per_s": {"kT = 2 eV": {"value": 4.2e-16, "with_the_methods'_highest_and_lowest_ionisation_energies": [3.8e-16, 4.2e-16]}, "kT = 3 eV": {"value": 2.9e-15, "with_the_methods'_highest_and_lowest_ionisation_energies": [2.7e-15, 2.9e-15]}, "kT = 5 eV": {"value": 1.7e-14, "with_the_methods'_highest_and_lowest_ionisation_energies": [1.7e-14, 1.7e-14]}, "kT = 10 eV": {"value": 8.9e-14, "with_the_methods'_highest_and_lowest_ionisation_energies": [8.7e-14, 8.9e-14]}}, "on_G₀W₀'s_levels": {"G₀W₀_levels_[binding_eV,kinetic_eV,electrons,make-up]": [[8.3, 61.3, 2, "74% Rh 4d"], [9.1, 68.3, 2, "82% Rh 4d"], [9.5, 69.9, 2, "85% Rh 4d"], [9.9, 48.7, 2, "49% C 2p, 33% Rh 4d"], [10.2, 62.1, 2, "60% Rh 4d"], [13.7, 28.0, 2, "56% C 2p, 34% H 1s"], [13.8, 30.9, 2, "50% C 2p, 33% H 1s"], [15.9, 54.6, 8, "47% O 2p, 26% C 2p"], [16.3, 52.3, 4, "60% O 2p, 31% C 2p"], [19.1, 67.6, 4, "45% O 2p, 24% C 2s"], [21.6, 34.4, 2, "52% C 2s, 40% H 1s"], [35.0, 78.9, 4, "57% O 2s"], [56.4, 65.2, 4, "99% Rh 4p", "DFT's"], [57.2, 64.8, 2, "98% Rh 4p", "DFT's"], [90.0, 43.8, 2, "96% Rh 4s", "DFT's"], [281.9, 435.4, 6, "99% C 1s", "DFT's"], [525.4, 793.7, 4, "100% O 1s", "DFT's"]], "BEB_cross_section_Å²": {"10 eV": 0.37, "12 eV": 1.38, "15 eV": 2.93, "20 eV": 6.07, "30 eV": 10.9, "50 eV": 14.9, "70 eV": 16.0, "100 eV": 15.9, "200 eV": 13.1, "500 eV": 7.99, "1000 eV": 4.91}, "its_peak": {"eV": 81, "Å²": 16.1}, "BEB_rate_coefficient_for_Maxwellian_electrons_m³_per_s": {"kT = 2 eV": 6.5e-16, "kT = 3 eV": 4.3e-15, "kT = 5 eV": 2.4e-14, "kT = 10 eV": 1.1e-13}, "agreement": "Its first level, at 8.30 eV, is 1% below ωB97M-V's vertical ionisation energy without its spin–orbit shift. Its peak is 18% above that on Hartree–Fock's levels, and its rate at kT = 3 eV is 46% above theirs."}, "in_ωB97M-V": {"dipole_moment_D": 1.86, "mean_polarisability_Å³": 11.9}, "atoms_in_ωB97X-D3(BJ)_Å": "Rh 0.000 0.000 0.000; C 1.154 -0.830 -1.470; H 0.390 -0.941 -2.261; H 1.957 -0.200 -1.856; H 1.561 -1.818 -1.245; C -1.185 0.782 1.330; O -1.824 1.243 2.147; C 1.480 0.048 1.030; O 2.422 0.071 1.672", "run_times": ["ωB97X-D3(BJ) relaxations of a neutral species, with its vibrations, and its single points in four functionals and with spin–orbit coupling, and its ions at that structure, its Hartree–Fock orbitals and its dipole in small fields, in PySCF (9 atoms): 767 s on 8 vCPUs (AMD EPYC).", "ωB97X-D3(BJ) single points of a neutral and its cation, with the neutral's Hartree–Fock orbitals and G0W0 levels, in PySCF (9 atoms): 36 s on 4 vCPUs (AMD EPYC)."]}